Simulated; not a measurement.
{"formula": "MgPdAgGe", "space_group": "F-43m", "property": "optical response and colour of a metal", "method": {"name": "r²SCAN", "program": "dft", "known_error": "In our tests on 21 metals, its reflectance near 633 nm missed the measured one by 4 percentage points in the median, but by 19 to 28 in copper, TiN and AuAl₂, and in an earlier test by 38 in VN."}, "notes": ["The spectrum is that of independent particles, without local fields or spin–orbit coupling. The free electrons' damping isn't calculated, but taken as 0.1 eV. The transitions between bands are smeared by 0.1 eV, and their lifetimes, which would smooth peaks and dips, are left out.", "A reflectance is a flat surface's at normal incidence, and the colour is that of its mirror reflection in daylight. They and ε are means over polarisations. The film is free-standing and has that mean ε, and the sunlight is AM1.5G. The sphere is far smaller than the wavelength, and a value for a range is a mean over photon energy. The dip is the lowest clear local minimum from 390 to 750 nm, and its place is only rough.", "r²SCAN puts the filled d bands of Ag too high, so any transitions from them begin too low, in a true metal by some tenths of an eV.", "The lowest plasmon is taken as the first energy at which ε₁ rises through zero with an ε₂ under 2, or under 5 if that zero is sharp. The strongest peak of energy loss can lie far higher. Over 8 eV ε₁ often grazes zero, so the plasmon can be many eV wide, and another zero could have counted. Its energy hasn't been tested against measurement."], "structure": {"cell": {"a": 6.383}, "sites": [["Mg", "4a", 0, 0, 0], ["Pd", "4c", 0.25, 0.25, 0.25], ["Ag", "4d", 0.75, 0.75, 0.75], ["Ge", "4b", 0.5, 0.5, 0.5]], "relaxed_in": "r²SCAN", "starting_structure": "a calculated one from the Alexandria database"}, "values": {"unscreened_plasma_energy_of_free_electrons_eV": 6.21, "lowest_plasmon_eV": 12.69, "interband_onset_eV": null, "reflectance_percent": {"450 nm": 54, "550 nm": 50, "633 nm": 44, "650 nm": 42}, "permittivity_at_633_nm": {"ε1": 5.9, "ε2": 15}, "dip_in_reflectance": {"wavelength_nm": 710, "reflectance_percent": 35}, "interband_ε2": {"0.5 eV": 34, "0.75 eV": 27, "1 eV": 16, "1.25 eV": 12, "1.5 eV": 7.9, "2 eV": 16, "3 eV": 15, "5 eV": 5.2}, "colour_CIELAB": {"L*": 75, "a*": -2, "b*": -4, "C*": 4}, "sunlight_absorbed_by_an_opaque_piece_percent": 39, "daylight_through_a_10_nm_film_percent": 26, "absorption_of_a_small_sphere_in_water_um2_per_um3": {"400 to 700 nm": 15, "700 to 1350 nm": 9.4}, "mean_interband_ε2_from_800_to_2500_nm": 19}, "ground_state": {"method": "r²SCAN", "program": "dft", "energy_above_hull_meV_per_atom": 117, "magnetic_order": "none"}, "notes_on_the_results": {"notes": ["The mean ε₁ first rises through zero at 1.69 eV, but with an ε₂ of 7.5 that is too damped to count as a plasmon. The lowest zero that is sharp, or has little loss, is the plasmon at 12.69 eV.", "Up to 8 eV, the mean ε₂ of the transitions between bands has local peaks of 18 at 2.7 eV and 8.5 at 5.6 eV. It is already over 1 at 0.3 eV, the lowest energy that is looked at, so no onset is given. A clear window, in which it stays under 1 just above the plasmon, is looked for only where the plasmon lies under 5 eV.", "Between 0.5 and 5 eV, a small sphere of it in water absorbs with its most prominent peak at 4.88 eV, where its cross-section for each volume is 87 μm² per μm³ and ε is −1.7 + 5.4i. The sphere's plasmon needs ε₁ near −3.5 and a small ε₂."]}, "run_times": {"this_property": ["r²SCAN single point with independent-particle optics (4 atoms, 1,024 k-points, 57 bands, k·p interpolation between the k-points): 20 s on 4 vCPUs (Intel Xeon)."]}}